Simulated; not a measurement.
{"material": "V₃B₂ on β-Ga₂O₃(010)", "family": "contacts to zinc oxide and gallium oxide", "design": {"semiconductor": "beta-Ga2O3", "face": "(010)", "contact": "V3B2"}, "name": "V₃B₂ on β-Ga₂O₃(010)", "semiconductor": "beta-Ga2O3", "semiconductor_face": "(010)", "contact": "V3B2", "contact_structure": "relaxed from COD 1510850", "contact_space_group": "P4/mbm", "spin": "none, so any magnetic order is left out", "terminating_element": null, "segregated_element": null, "method": "Periodic cells of alternating semiconductor and contact, each with two interfaces and its own orientation of the contact, which takes the strain. The learned potential PET-MAD chose each cell's endings and arrangement. The DFT code then relaxed all but the semiconductor's middle in r²SCAN (PAW, 480 eV). A barrier joins r²SCAN's Fermi level to the bulk's HSE06 band edges through the electrostatic potential in that middle. It and the interface energy are means of the cell's two interfaces. The interface energy is against the bulk semiconductor and the strained contact, whose strain energy is the learned potential's, at the chemical potentials given, which are in the middle of any range that is left free, and against the pure element for any added atoms. That with no reservoir has each cell at the potentials that favour it least, of those that the two crystals allow. A relaxation has settled once its forces are under 0.12 eV/Å and the next step promises under 0.03 eV, or once they are under 0.35 eV/Å and two steps have gained under 0.03 eV.", "check_against_measurements": {"summary": "This method failed its comparison with measurements on such contacts. Against published electron barriers of 28 contacts on ZnO and β-Ga₂O₃, it was 0.57 eV off (root mean square), and 0.28 eV too low on average. The difference between two contacts was 0.75 eV off, which is worse than the 0.25 eV of predicting none, as it makes barriers vary with the metal far more than measured ones do. Compounds and interface energies are unchecked. That comparison came before the search was made to favour stoichiometric faces, and a rerun of most of its cases was still worse than predicting none. The calculated gaps of ZnO and β-Ga₂O₃ are only 2.50 and 4.19 eV, against a measured 3.35 (as quoted in Allen's thesis, University of Canterbury, 2008) and 4.88 (as quoted by Mock et al., Physical Review B 96, 245205, 2017), so hole barriers are probably too low. So these values are this method's, and aren't known to be a real contact's.", "properties": {}}, "notes": ["with one cell, the barrier is that of the arrangement found, and another search could give a different one", "every interface is clean and at 0 K; the search lets the outer 3 to 4 Å of each crystal mix, which for a reactive metal can take up most or all of the contact, as that may be only 11 Å thick", "the search is short and can miss the lowest arrangement, and the barriers have no image lowering or band bending", "the k-mesh is shifted to leave out the zone's centre, so states at a band's very edge aren't sampled; a negative barrier means that the Fermi level lies in the band, and its size is rough", "in choosing the cells, any more or less O than a stoichiometric face has was priced at whichever end of the semiconductor's range of chemical potentials favours it least"], "caution": "Some of these results are doubtful; see the notes after them.", "electron_barrier_eV": 0.33, "hole_barrier_eV": 3.86, "hse06_band_gap_eV": 4.19, "interface_energy_J_per_m2": 2.11, "interface_energy_with_no_reservoir_J_per_m2": 2.92, "values_are": "means over the cells", "cells_without_a_result": 0, "barrier_standard_error_eV": 0.27, "barrier_standard_error_is": "from the 0.27 eV by which such a contact's cells usually scatter", "chemical_potentials_against_the_elements_eV": {"Ga": -2.61, "O": -1.74, "V": -0.66, "B": -0.99}, "cells": [{"contact_face": "(100)", "contact_strains_percent": [4.4, -3.4], "area_angstrom2": 69.1, "formula": "B40Ga60O91V68", "electron_barrier_eV": 0.33, "hole_barrier_eV": 3.86, "interface_energy_J_per_m2": 2.11, "k_mesh": [6, 2, 1], "largest_force_eV_per_angstrom": 0.147, "relaxation_settled": true, "thickest_mixed_layer_angstrom": 0.5, "contact_atoms": 108, "contact_atoms_over_3.6_angstrom_from_the_semiconductors": 70, "structure_from_the_learned_potential": {"lattice_angstrom": [[5.808, 0.0, 0.0], [2.884, 11.902, 0.0], [0.032, -2.45, 38.787]], "species": ["V", "V", "V", "V", "B", "B", "B", "B", "V", "V", "V", "V", "B", "B", "B", "B", "V", "V", "V", "V", "O", "V", "V", "V", "V", "O", "O", "Ga", "Ga", "Ga", "O", "O", "Ga", "O", "O", "O", "Ga", "O", "Ga", "O", "O", "O", "O", "Ga", "Ga", "Ga", "O", "Ga", "O", "O", "O", "O", "O", "Ga", "Ga", "Ga", "Ga", "Ga", "Ga", "O", "O", "O", "O", "O", "O", "Ga", "Ga", "Ga", "Ga", "O", "O", "O", "O", "O", "O", "Ga", "Ga", "Ga", "Ga", "O", "O", "O", "O", "O", "O", "Ga", "Ga", "Ga", "Ga", "O", "O", "O", "O", "O", "O", "Ga", "Ga", "Ga", "Ga", "O", "O", "O", "O", "O", "O", "Ga", "Ga", "Ga", "Ga", "O", "O", "O", "O", "O", "O", "Ga", "Ga", "Ga", "Ga", "O", "O", "O", "O", "O", "O", "Ga", "Ga", "Ga", "Ga", "O", "O", "O", "O", "O", "O", "Ga", "Ga", "Ga", "Ga", "O", "O", "O", "O", "O", "O", "Ga", "Ga", "O", "O", "O", "O", "O", "Ga", "O", "Ga", "Ga", "Ga", "O", "O", "O", "Ga", "O", "O", "O", "Ga", "O", "O", "O", "Ga", "O", "Ga", "Ga", "Ga", "O", "O", "V", "V", "V", "V", "V", "V", "V", "V", "B", "B", "B", "B", "V", "V", "V", "V", "B", "B", "B", "B", "V", "V", "V", "V", "V", "V", "V", "V", "B", "B", "B", "B", "V", "V", "V", "V", "B", "B", "B", "B", "V", "V", "V", "V", "V", "V", "V", "V", "B", "B", "B", "B", "V", "V", "V", "V", "B", "B", "B", "B", "V", "V", "V", "V", "V", "V", "V", "V", "B", "B", "B", "B", "V", "V", "V", "V", "B", "B", "B", "B", "V", "V", "V", "V"], "cartesian_positions_angstrom": [[5.761, 8.189, -14.81], [2.854, 8.186, -14.799], [5.761, 2.251, -14.709], [2.848, 2.252, -14.71], [4.31, 6.458, -14.477], [7.215, 6.46, -14.477], [4.31, 0.543, -14.188], [1.398, 0.549, -14.156], [4.314, 4.188, -13.748], [1.405, 4.192, -13.743], [4.327, 10.072, -13.546], [7.217, 10.065, -13.47], [4.31, 7.766, -13.288], [7.213, 7.755, -13.268], [4.305, 1.956, -13.063], [1.388, 1.968, -12.995], [5.77, 6.12, -12.91], [2.86, 6.14, -12.892], [2.859, 0.344, -12.443], [5.72, 0.35, -12.429], [5.71, 10.288, -12.219], [2.908, 3.286, -11.952], [5.656, 3.302, -11.906], [5.711, 8.395, -11.872], [2.889, 8.249, -11.722], [4.265, 11.882, -10.847], [4.299, 0.199, -10.84], [4.381, 5.72, -10.784], [1.414, 5.855, -10.711], [7.464, 10.201, -10.596], [4.244, 3.737, -10.538], [1.575, 3.84, -10.485], [1.346, 1.822, -10.489], [4.4, 8.234, -10.465], [7.121, 8.002, -10.427], [2.89, 5.856, -9.263], [4.397, 10.901, -9.221], [5.78, 5.959, -9.256], [4.35, 1.04, -9.159], [6.01, 9.998, -9.178], [2.734, 1.947, -9.074], [2.752, 10.138, -9.078], [5.953, 1.882, -9.044], [5.731, 7.986, -9.012], [2.944, 3.904, -8.975], [2.899, 7.006, -7.718], [4.41, 11.839, -7.614], [5.786, 4.877, -7.682], [4.302, 0.077, -7.594], [7.145, 8.037, -7.631], [4.493, 7.917, -7.595], [4.2, 3.963, -7.571], [1.547, 3.865, -7.594], [7.362, 10.068, -7.542], [1.332, 1.836, -7.495], [4.357, 10.816, -6.072], [4.327, 1.092, -6.055], [2.971, 4.097, -6.024], [5.714, 7.815, -6.036], [2.75, 9.936, -6.07], [5.932, 1.973, -6.05], [5.938, 9.822, -6.114], [2.748, 2.078, -6.085], [2.849, 6.024, -6.139], [5.847, 5.886, -6.13], [5.802, 4.873, -4.557], [2.89, 7.029, -4.557], [7.328, 10.013, -4.557], [1.364, 1.888, -4.557], [4.192, 3.996, -4.557], [4.5, 7.906, -4.557], [1.58, 3.888, -4.557], [7.111, 8.013, -4.557], [4.309, 0.045, -4.557], [4.382, 11.857, -4.557], [4.339, 10.824, -3.038], [4.352, 1.078, -3.038], [2.982, 4.062, -3.038], [5.709, 7.839, -3.038], [2.729, 9.947, -3.038], [5.962, 1.955, -3.038], [5.926, 9.839, -3.038], [2.766, 2.062, -3.038], [2.847, 5.996, -3.038], [5.844, 5.906, -3.038], [5.802, 4.873, -1.519], [2.89, 7.029, -1.519], [7.328, 10.013, -1.519], [1.364, 1.888, -1.519], [4.192, 3.996, -1.519], [4.5, 7.906, -1.519], [1.58, 3.888, -1.519], [7.111, 8.013, -1.519], [4.309, 0.045, -1.519], [4.382, 11.857, -1.519], [4.339, 10.824, 0.0], [4.352, 1.078, 0.0], [2.982, 4.062, 0.0], [5.709, 7.839, 0.0], [2.729, 9.947, 0.0], [5.962, 1.955, 0.0], [5.926, 9.839, 0.0], [2.766, 2.062, 0.0], [2.847, 5.996, 0.0], [5.844, 5.906, 0.0], [5.802, 4.873, 1.519], [2.89, 7.029, 1.519], [7.328, 10.013, 1.519], [1.364, 1.888, 1.519], [4.192, 3.996, 1.519], [4.5, 7.906, 1.519], [1.58, 3.888, 1.519], [7.111, 8.013, 1.519], [4.309, 0.045, 1.519], [4.382, 11.857, 1.519], [4.339, 10.824, 3.038], [4.352, 1.078, 3.038], [2.982, 4.062, 3.038], [5.709, 7.839, 3.038], [2.729, 9.947, 3.038], [5.962, 1.955, 3.038], [5.926, 9.839, 3.038], [2.766, 2.062, 3.038], [2.847, 5.996, 3.038], [5.844, 5.906, 3.038], [5.802, 4.873, 4.557], [2.89, 7.029, 4.557], [7.328, 10.013, 4.557], [1.364, 1.888, 4.557], [4.192, 3.996, 4.557], [4.5, 7.906, 4.557], [1.58, 3.888, 4.557], [7.111, 8.013, 4.557], [4.309, 0.045, 4.557], [4.382, 11.857, 4.557], [4.358, 10.804, 6.046], [4.338, 1.089, 6.074], [2.976, 4.08, 6.036], [5.722, 7.805, 6.025], [2.753, 9.928, 6.054], [5.951, 1.962, 6.086], [5.942, 9.825, 6.083], [2.754, 2.076, 6.108], [2.85, 6.012, 6.129], [5.846, 5.879, 6.136], [7.345, 10.078, 7.496], [1.34, 1.824, 7.564], [7.145, 8.036, 7.59], [4.488, 7.947, 7.566], [1.545, 3.856, 7.626], [4.201, 3.974, 7.593], [4.393, 11.816, 7.582], [2.905, 7.024, 7.68], [4.311, 0.082, 7.626], [5.792, 4.889, 7.708], [5.751, 7.993, 8.97], [2.952, 3.912, 9.007], [5.946, 9.955, 9.059], [2.696, 10.05, 9.058], [2.72, 1.896, 9.138], [4.322, 10.842, 9.131], [6.023, 1.719, 9.178], [5.799, 6.041, 9.239], [2.911, 5.935, 9.248], [4.348, 1.029, 9.233], [1.546, 3.918, 10.41], [4.254, 3.596, 10.469], [7.097, 8.066, 10.485], [7.298, 10.111, 10.503], [4.418, 8.165, 10.507], [1.393, 1.635, 10.682], [7.234, 5.99, 10.686], [4.285, 6.195, 10.778], [4.37, 11.62, 10.832], [4.321, 0.084, 10.9], [5.754, 3.563, 11.702], [2.912, 3.429, 11.846], [2.974, 8.581, 11.873], [5.74, 8.596, 11.937], [2.925, 11.521, 12.422], [5.754, 11.535, 12.422], [5.778, 5.717, 12.857], [2.878, 5.725, 12.873], [7.249, 9.905, 12.981], [4.331, 9.906, 13.047], [1.425, 4.116, 13.228], [4.34, 4.095, 13.247], [1.429, 1.809, 13.433], [4.352, 1.788, 13.499], [7.24, 7.67, 13.709], [4.327, 7.668, 13.71], [7.236, 11.319, 14.128], [4.329, 11.327, 14.163], [1.425, 5.396, 14.438], [4.333, 5.393, 14.441], [5.79, 9.614, 14.68], [2.876, 9.613, 14.681], [5.788, 3.653, 14.752], [2.883, 3.651, 14.758], [2.878, 6.642, 15.575], [5.784, 6.643, 15.576], [2.895, 0.673, 15.369], [5.794, 0.676, 15.363], [4.331, 8.354, 15.916], [7.235, 8.351, 15.915], [4.339, 2.355, 15.84], [1.436, 2.346, 15.825], [4.336, 4.705, 16.576], [1.43, 4.704, 16.575], [7.232, 10.67, 16.473], [4.327, 10.669, 16.479], [4.332, 7.053, 17.204], [7.236, 7.052, 17.204], [4.342, 1.059, 17.081], [1.438, 1.061, 17.082], [2.878, 8.753, 17.574], [5.782, 8.753, 17.573], [2.886, 2.769, 17.531], [5.792, 2.77, 17.531], [2.882, 5.77, 18.365], [5.786, 5.77, 18.365], [5.776, 11.707, 18.307], [2.872, 11.707, 18.307], [4.326, 10.01, 18.748], [7.23, 10.01, 18.747], [4.336, 4.045, 18.74], [1.433, 4.046, 18.74], [4.331, 7.697, 19.409], [7.235, 7.697, 19.409], [4.341, 1.714, 19.339], [1.437, 1.713, 19.34], [4.335, 5.365, 20.009], [1.431, 5.365, 20.009], [7.228, 11.303, 19.999], [4.324, 11.303, 20.0], [2.875, 9.606, 20.439], [5.779, 9.604, 20.439], [2.886, 3.639, 20.383], [5.79, 3.638, 20.383], [2.881, 6.644, 21.216], [5.786, 6.646, 21.22], [2.89, 0.658, 21.179], [5.794, 0.658, 21.179], [4.327, 8.354, 21.662], [7.236, 8.352, 21.663], [4.34, 2.357, 21.545], [1.436, 2.357, 21.545], [4.336, 4.704, 22.174], [1.436, 4.705, 22.173], [7.227, 10.646, 22.274], [4.322, 10.646, 22.279], [4.326, 7.061, 22.909], [7.246, 7.066, 22.921], [4.339, 1.056, 22.834], [1.437, 1.06, 22.836], [2.874, 8.758, 23.372], [5.776, 8.75, 23.364], [2.888, 2.768, 23.175], [5.794, 2.768, 23.174]]}, "structure_relaxed_in_r2scan": {"lattice_angstrom": [[5.808, 0.0, 0.0], [2.884, 11.902, 0.0], [0.083, -2.408, 38.836]], "species": ["V", "V", "V", "V", "B", "B", "B", "B", "V", "V", "V", "V", "B", "B", "B", "B", "V", "V", "V", "V", "O", "V", "V", "V", "V", "O", "O", "Ga", "Ga", "Ga", "O", "O", "Ga", "O", "O", "O", "Ga", "O", "Ga", "O", "O", "O", "O", "Ga", "Ga", "Ga", "O", "Ga", "O", "O", "O", "O", "O", "Ga", "Ga", "Ga", "Ga", "Ga", "Ga", "O", "O", "O", "O", "O", "O", "Ga", "Ga", "Ga", "Ga", "O", "O", "O", "O", "O", "O", "Ga", "Ga", "Ga", "Ga", "O", "O", "O", "O", "O", "O", "Ga", "Ga", "Ga", "Ga", "O", "O", "O", "O", "O", "O", "Ga", "Ga", "Ga", "Ga", "O", "O", "O", "O", "O", "O", "Ga", "Ga", "Ga", "Ga", "O", "O", "O", "O", "O", "O", "Ga", "Ga", "Ga", "Ga", "O", "O", "O", "O", "O", "O", "Ga", "Ga", "Ga", "Ga", "O", "O", "O", "O", "O", "O", "Ga", "Ga", "Ga", "Ga", "O", "O", "O", "O", "O", "O", "Ga", "Ga", "O", "O", "O", "O", "O", "Ga", "O", "Ga", "Ga", "Ga", "O", "O", "O", "Ga", "O", "O", "O", "Ga", "O", "O", "O", "Ga", "O", "Ga", "Ga", "Ga", "O", "O", "V", "V", "V", "V", "V", "V", "V", "V", "B", "B", "B", "B", "V", "V", "V", "V", "B", "B", "B", "B", "V", "V", "V", "V", "V", "V", "V", "V", "B", "B", "B", "B", "V", "V", "V", "V", "B", "B", "B", "B", "V", "V", "V", "V", "V", "V", "V", "V", "B", "B", "B", "B", "V", "V", "V", "V", "B", "B", "B", "B", "V", "V", "V", "V", "V", "V", "V", "V", "B", "B", "B", "B", "V", "V", "V", "V", "B", "B", "B", "B", "V", "V", "V", "V"], "cartesian_positions_angstrom": [[5.702, 8.14, -14.845], [2.792, 8.157, -14.833], [5.712, 2.206, -14.73], [2.794, 2.219, -14.728], [4.245, 6.418, -14.515], [7.162, 6.432, -14.522], [4.26, 0.513, -14.235], [1.349, 0.516, -14.22], [4.257, 4.152, -13.772], [1.348, 4.16, -13.762], [4.288, 10.026, -13.57], [7.171, 10.008, -13.54], [4.242, 7.718, -13.335], [7.143, 7.708, -13.311], [4.265, 1.899, -13.099], [1.328, 1.911, -13.036], [5.713, 6.096, -12.936], [2.786, 6.116, -12.919], [2.804, 0.318, -12.469], [5.695, 0.271, -12.484], [5.716, 10.261, -12.211], [2.891, 3.205, -11.968], [5.571, 3.251, -11.935], [5.632, 8.368, -11.922], [2.816, 8.128, -11.756], [4.239, 11.859, -10.829], [4.248, 0.15, -10.82], [4.3, 5.857, -10.799], [1.291, 5.699, -10.823], [7.558, 10.183, -10.65], [4.198, 3.714, -10.595], [1.58, 3.82, -10.434], [1.317, 1.808, -10.473], [4.371, 8.124, -10.471], [7.049, 8.23, -10.482], [2.954, 5.856, -9.221], [4.387, 10.91, -9.196], [5.843, 5.99, -9.213], [4.325, 1.012, -9.167], [5.954, 9.975, -9.06], [2.73, 1.957, -9.034], [2.752, 10.132, -9.061], [5.919, 1.878, -9.023], [5.724, 7.997, -9.024], [2.973, 3.919, -8.991], [2.907, 6.995, -7.723], [4.379, 11.863, -7.588], [5.803, 4.909, -7.686], [4.3, 0.078, -7.575], [7.151, 8.034, -7.611], [4.493, 7.916, -7.574], [4.224, 3.967, -7.56], [1.564, 3.885, -7.568], [7.339, 10.065, -7.566], [1.327, 1.861, -7.51], [4.348, 10.815, -6.086], [4.331, 1.097, -6.065], [2.978, 4.095, -6.052], [5.716, 7.82, -6.063], [2.731, 9.956, -6.06], [5.939, 1.97, -6.032], [5.932, 9.825, -6.072], [2.75, 2.08, -6.047], [2.857, 6.021, -6.121], [5.842, 5.891, -6.103], [5.802, 4.873, -4.557], [2.89, 7.029, -4.557], [7.328, 10.013, -4.557], [1.364, 1.888, -4.557], [4.192, 3.996, -4.557], [4.5, 7.906, -4.557], [1.58, 3.888, -4.557], [7.111, 8.013, -4.557], [4.309, 0.045, -4.557], [4.382, 11.857, -4.557], [4.339, 10.824, -3.038], [4.352, 1.078, -3.038], [2.982, 4.062, -3.038], [5.709, 7.839, -3.038], [2.729, 9.947, -3.038], [5.962, 1.955, -3.038], [5.926, 9.839, -3.038], [2.766, 2.062, -3.038], [2.847, 5.996, -3.038], [5.844, 5.906, -3.038], [5.802, 4.873, -1.519], [2.89, 7.029, -1.519], [7.328, 10.013, -1.519], [1.364, 1.888, -1.519], [4.192, 3.996, -1.519], [4.5, 7.906, -1.519], [1.58, 3.888, -1.519], [7.111, 8.013, -1.519], [4.309, 0.045, -1.519], [4.382, 11.857, -1.519], [4.339, 10.824, 0.0], [4.352, 1.078, 0.0], [2.982, 4.062, 0.0], [5.709, 7.839, 0.0], [2.729, 9.947, 0.0], [5.962, 1.955, 0.0], [5.926, 9.839, 0.0], [2.766, 2.062, 0.0], [2.847, 5.996, 0.0], [5.844, 5.906, 0.0], [5.802, 4.873, 1.519], [2.89, 7.029, 1.519], [7.328, 10.013, 1.519], [1.364, 1.888, 1.519], [4.192, 3.996, 1.519], [4.5, 7.906, 1.519], [1.58, 3.888, 1.519], [7.111, 8.013, 1.519], [4.309, 0.045, 1.519], [4.382, 11.857, 1.519], [4.339, 10.824, 3.038], [4.352, 1.078, 3.038], [2.982, 4.062, 3.038], [5.709, 7.839, 3.038], [2.729, 9.947, 3.038], [5.962, 1.955, 3.038], [5.926, 9.839, 3.038], [2.766, 2.062, 3.038], [2.847, 5.996, 3.038], [5.844, 5.906, 3.038], [5.802, 4.873, 4.557], [2.89, 7.029, 4.557], [7.328, 10.013, 4.557], [1.364, 1.888, 4.557], [4.192, 3.996, 4.557], [4.5, 7.906, 4.557], [1.58, 3.888, 4.557], [7.111, 8.013, 4.557], [4.309, 0.045, 4.557], [4.382, 11.857, 4.557], [4.358, 10.81, 6.063], [4.341, 1.085, 6.091], [2.975, 4.074, 6.059], [5.722, 7.807, 6.048], [2.748, 9.945, 6.033], [5.961, 1.94, 6.074], [5.943, 9.833, 6.054], [2.757, 2.066, 6.07], [2.854, 6.01, 6.107], [5.838, 5.881, 6.114], [7.35, 10.067, 7.506], [1.342, 1.833, 7.588], [7.138, 8.033, 7.556], [4.485, 7.946, 7.55], [1.551, 3.863, 7.587], [4.209, 3.972, 7.571], [4.397, 11.824, 7.578], [2.902, 7.016, 7.678], [4.318, 0.072, 7.622], [5.796, 4.899, 7.707], [5.74, 7.977, 8.979], [2.959, 3.923, 9.01], [5.951, 9.941, 9.042], [2.737, 10.019, 9.011], [2.726, 1.914, 9.093], [4.341, 10.859, 9.146], [6.01, 1.727, 9.163], [5.811, 6.041, 9.193], [2.915, 5.93, 9.201], [4.338, 1.032, 9.24], [1.561, 3.89, 10.381], [4.246, 3.616, 10.457], [7.064, 8.058, 10.463], [7.358, 10.085, 10.48], [4.425, 8.154, 10.53], [1.36, 1.661, 10.705], [7.254, 6.028, 10.729], [4.281, 6.146, 10.808], [4.363, 11.648, 10.823], [4.301, 0.051, 10.861], [5.759, 3.641, 11.712], [2.916, 3.464, 11.859], [3.013, 8.589, 11.894], [5.71, 8.628, 11.954], [2.896, 11.549, 12.453], [5.76, 11.584, 12.452], [5.774, 5.716, 12.885], [2.872, 5.709, 12.89], [7.24, 9.941, 13.004], [4.321, 9.944, 13.07], [1.421, 4.139, 13.264], [4.341, 4.105, 13.279], [1.421, 1.844, 13.46], [4.358, 1.8, 13.544], [7.236, 7.674, 13.721], [4.322, 7.682, 13.736], [7.226, 11.322, 14.18], [4.323, 11.328, 14.203], [1.419, 5.401, 14.473], [4.329, 5.401, 14.472], [5.784, 9.621, 14.694], [2.868, 9.622, 14.7], [5.788, 3.667, 14.785], [2.875, 3.666, 14.783], [2.873, 6.655, 15.583], [5.779, 6.66, 15.588], [2.888, 0.688, 15.395], [5.791, 0.692, 15.388], [4.326, 8.357, 15.928], [7.231, 8.355, 15.924], [4.335, 2.365, 15.865], [1.433, 2.357, 15.858], [4.331, 4.714, 16.599], [1.425, 4.71, 16.596], [7.226, 10.677, 16.495], [4.322, 10.676, 16.497], [4.324, 7.058, 17.228], [7.231, 7.06, 17.229], [4.336, 1.062, 17.11], [1.433, 1.064, 17.111], [2.873, 8.755, 17.589], [5.777, 8.753, 17.587], [2.882, 2.774, 17.555], [5.786, 2.772, 17.553], [2.88, 5.773, 18.392], [5.782, 5.774, 18.388], [5.773, 11.714, 18.333], [2.867, 11.713, 18.334], [4.322, 10.016, 18.765], [7.226, 10.015, 18.763], [4.332, 4.052, 18.759], [1.428, 4.051, 18.759], [4.326, 7.704, 19.427], [7.231, 7.704, 19.429], [4.337, 1.718, 19.363], [1.434, 1.72, 19.364], [4.332, 5.369, 20.034], [1.426, 5.371, 20.032], [7.224, 11.311, 20.025], [4.321, 11.312, 20.026], [2.871, 9.614, 20.454], [5.774, 9.611, 20.456], [2.88, 3.648, 20.4], [5.784, 3.647, 20.398], [2.876, 6.65, 21.236], [5.782, 6.654, 21.236], [2.885, 0.665, 21.206], [5.789, 0.666, 21.206], [4.326, 8.361, 21.675], [7.233, 8.362, 21.678], [4.336, 2.361, 21.563], [1.431, 2.361, 21.563], [4.33, 4.705, 22.193], [1.427, 4.708, 22.194], [7.225, 10.65, 22.295], [4.318, 10.648, 22.295], [4.322, 7.064, 22.923], [7.234, 7.067, 22.928], [4.337, 1.064, 22.868], [1.43, 1.064, 22.871], [2.875, 8.749, 23.381], [5.776, 8.747, 23.386], [2.88, 2.759, 23.201], [5.788, 2.762, 23.206]]}}], "notes_on_the_results": {"notes": ["the search could add or remove atoms at the chemical potentials given, as if from a reservoir, and the interface energy includes what that gained; had the two crystals been their only source, with pure elements left over, the same cells would give 2.92 J/m², or less if those elements reacted in turn", "the valence edge is the highest level on the k-mesh, without spin–orbit coupling, so the gap and the hole barrier may be a little over this method's converged values"]}, "run_times": ["structure search with the learned potential PET-MAD, 2 runs (232 to 259 atoms): 1,349 to 1,600 s each on 16 vCPUs (AMD EPYC).", "r²SCAN relaxation (259 atoms): 1,208 s on 16 vCPUs (Intel Xeon).", "r²SCAN single point (259 atoms): 565 s on 60 vCPUs (Intel Xeon)."]}